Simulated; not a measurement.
{"formula": "NaICl4", "space_group": "C2/c", "property": "effective masses", "method": {"name": "r²SCAN+rVV10 without spin–orbit coupling or phonons, as the bare bands' conductivity masses, averaged over each edge's carriers at 300 K", "program": "The DFT code and BoltzTraP2 26.3.1", "known_error": "We have no test on bands as narrow as its holes', whose masses depend strongly on the functional, and whose real carriers often hop as small polarons, while in our tests the electrons' masses of 12 semiconductors were 8% off HSE06's."}, "notes": ["A carrier's mass is the harmonic mean over directions.", "The distance to the next band is the least at one k-point, among the states within 0.1 eV of the edge.", "Spin–orbit coupling on its heavy atoms can change the masses markedly.", "Coordinates of k are in the reciprocal axes of the conventional cell.", "The remaining notes are on the crystal's structure and ground state.", "The gap of a halide in r²SCAN+rVV10 is typically 25 to 35% too narrow, by our tests.", "With spin–orbit coupling a gap in r²SCAN+rVV10 is usually too narrow, so it needn't be nearer the real one than the gap without."], "caution": "The crystal's structure or ground state is in some doubt; see the notes after the results.", "values": {"electron_mass_mₑ": 2.7, "electron_masses_by_direction_mₑ": {"at 7° from a": 1.1, "along b": 5.9, "at 7° from the normal to the ab plane": 20}, "electron_mass_within_layers_mₑ": 2.1, "electron_density_of_states_mass_mₑ": 3.8, "effective_density_of_conduction_states_at_300_K_per_cm3": 1.9e+20, "conduction_bottom_at": "zone-boundary point k = (0, 1, 0)", "distance_to_the_next_conduction_band_eV": 0.0, "hole_mass_mₑ": 11, "hole_masses_by_direction_mₑ": {"at 12° from the normal to the ab plane": 7.1, "along b": 13, "at 12° from a": 22}, "hole_mass_within_layers_mₑ": 11, "hole_density_of_states_mass_mₑ": 11, "effective_density_of_valence_states_at_300_K_per_cm3": 9.7e+20, "valence_top_at": "near k = (0.04, 1, 0.33)", "distance_to_the_next_valence_band_eV": 0.0}, "structure": {"cell": {"a": 7.676, "b": 14.011, "c": 7.493, "beta": 118.42}, "sites": [["Na", "4e", 0, 0.0673, 0.25], ["I", "4e", 0, 0.5739, 0.25], ["Cl", "8f", 0.2402, 0.0581, 0.6792], ["Cl", "8f", 0.2519, 0.1963, 0.2116]], "relaxed_in": "r²SCAN+rVV10", "starting_structure": "a calculated one from the Open Quantum Materials Database"}, "ground_state": {"method": "r²SCAN+rVV10", "program": "dft", "energy_above_hull_meV_per_atom": 21, "magnetic_order": "none"}, "notes_on_the_results": {"notes": ["The remaining notes are on the crystal's structure and ground state.", "The crystal's relaxation moved far from the starting structure.", "Another structure of this formula, one built by analogy with a form of KICl₄, in space group P2_1/c, lies 13 meV per atom below the crystal."]}, "run_times": {"this_property": ["r²SCAN+rVV10 single point with band energies, 6 runs (12 atoms, 3×3×3 k-mesh): from 8 s (bands at 39 k-points) to 18 s (bands at 56 k-points) on 16 vCPUs, summing to 72 s.", "r²SCAN+rVV10 single point with band energies (12 atoms, 3×3×3 k-mesh, bands at 1 k-point): 11 s on 4 vCPUs (AMD EPYC).", "BoltzTraP2, band interpolation and Boltzmann transport (12 atoms, 6 bands, 606 irreducible k-points): 30 s on 4 vCPUs (AMD EPYC).", "Together these used 22 vCPU-minutes."]}}